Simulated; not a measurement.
{"formula": "Pr2O3", "space_group": "P-3m1", "property": "an insulator's band gap by Slater's half-occupation idea, a semilocal stand-in for GW", "method": {"name": "the DFT-1/2 method, starting from the crystal as relaxed in r²SCAN", "program": "VASP 6.6.1; Quantum ESPRESSO 7.5 for the free atoms' tabulated potentials", "run_in": "PBEsol-1/2", "in_general": "Ferreira, Marques and Teles's method (2008) adds to PBEsol the change in an atom's potential on losing half an electron, cut off to give the widest gap. It is self-consistent, without spin–orbit coupling. Against Tran and Blaha's measured gaps (2017), ours average 0.3 eV too wide for 32 semiconductors (at worst 1.0), and too narrow for five wide-gap oxides (0.5), seven wide-gap halides (1.0), and copper(I) oxide and halides (0.9). Quantum ESPRESSO's atomic code gives that change in the potential, and VASP the levels. Our own scripts trim the change, add it to the PAW data, choose the shells and radii, and find the band edges.", "caveats": ["Its base functional and its rule for d shells were kept here partly because the alternatives overshot measured gaps further, and this crystal may have been among those compared.", "A structure of 1926 has it in P321. This is the accepted one, in P-3m1.", "Our PAW files hold the 4f electrons of Pr in the core, as those of a trivalent ion, so its 4f moments and levels are left out unless a method treats that shell by name."]}, "values": {"band_gap_in_PBEsol-1/2_in_eV": 6.16, "excess_of_the_least_direct_gap_over_the_band_gap_in_PBEsol-1/2_in_eV": 0.17}, "structure": {"cell": {"a": 3.895, "c": 6.087}, "sites": [["Pr", "2d", "1/3", "2/3", 0.2475], ["O", "1a", 0, 0, 0], ["O", "2d", "1/3", "2/3", 0.6453]], "relaxed_in": "r²SCAN", "starting_structure": "a calculated one from the Materials Project"}, "notes_on_the_results": {"notes": ["Band gap in PBEsol-1/2, by VASP, on the structure that r²SCAN gave: 6.16 eV, indirect, from Γ to K. The least direct gap is 6.33 eV, at K.", "In plain PBEsol, the valence top's projection on the atoms' orbitals is 97% O p. Half an electron was taken from O 2p.", "The radius was scanned on a coarser k-mesh, where plain PBEsol gives a gap of 3.69 eV. With O 2p's potential cut off at 1.45, 1.70 and 1.98 Å, the gap is 5.99, 6.15 and 5.78 eV, so 1.64 Å was taken, at the peak of a curve through those.", "With the correction, the projection is 97% O p at the valence top, and 85% Pr d and 13% O p at the conduction bottom.", "Band gap in r²SCAN itself, by our DFT code in the ground state: 4.17 eV, indirect, from Γ to K."]}, "run_times": {"this_calculation": ["VASP, PBEsol-1/2 ground state and band-edge search, with the coarser runs that choose the correction (5 atoms, 144 k-points): 33 s on 16 vCPUs (AMD EPYC)."]}}